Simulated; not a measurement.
{"formula": "Y2Mo4O15", "space_group": "P2_1/c", "property": "effective masses", "method": {"name": "r²SCAN without spin–orbit coupling or phonons, as the bare bands' conductivity masses, averaged over each edge's carriers at 300 K", "program": "The DFT code and BoltzTraP2 26.3.1"}, "notes": ["A carrier's mass is the harmonic mean over directions.", "The distance to the next band is the least at one k-point, among the states within 0.1 eV of the edge.", "A density-of-states mass gives the effective density of states at 300 K, and can lie under the conductivity mass where a band isn't parabolic.", "Coordinates of k are in the reciprocal axes of the conventional cell.", "The remaining notes are on the crystal's structure and ground state.", "In a wide-gap oxide of Ti, V, Nb, Ta, Mo or W, the gap in r²SCAN is typically 0 to 15% below the measured edge of absorption, by our tests."], "caution": "Some of these results are doubtful; see the notes after them.", "values": {"electron_mass_mₑ": 4.6, "electron_masses_by_direction_mₑ": {"at 4° from the normal to the ab plane": 3.3, "along b": 4.3, "at 4° from a": 8.5}, "electron_density_of_states_mass_mₑ": 3.4, "effective_density_of_conduction_states_at_300_K_per_cm3": 1.6e+20, "conduction_bottom_at": "Γ", "distance_to_the_next_conduction_band_eV": 0.03, "hole_mass_mₑ": 12, "hole_masses_by_direction_mₑ": {"along a": 6.4, "along b": 14, "normal to the ab plane": 37}, "hole_density_of_states_mass_mₑ": 12, "effective_density_of_valence_states_at_300_K_per_cm3": 1.1e+21, "valence_top_at": "zone-boundary point k = (0.5, 0, 0)", "distance_to_the_next_valence_band_eV": 0.0}, "structure": {"cell": {"a": 6.819, "b": 9.604, "c": 10.588, "beta": 105.27}, "sites": [["Y", "4e", 0.2891, 0.023, 0.7246], ["Mo", "4e", 0.1197, 0.0962, 0.1551], ["Mo", "4e", 0.4196, 0.7434, 0.9893], ["O", "2a", 0, 0, 0], ["O", "4e", 0.0523, 0.0292, 0.2913], ["O", "4e", 0.1107, 0.2227, 0.6461], ["O", "4e", 0.2558, 0.6352, 0.3843], ["O", "4e", 0.2815, 0.6528, 0.0821], ["O", "4e", 0.3768, 0.0567, 0.1812], ["O", "4e", 0.3801, 0.168, 0.9006], ["O", "4e", 0.4791, 0.1267, 0.604]], "relaxed_in": "r²SCAN", "starting_structure": "a measured one from the Crystallography Open Database"}, "ground_state": {"method": "r²SCAN", "program": "dft", "energy_above_hull_meV_per_atom": 0, "magnetic_order": "none"}, "notes_on_the_results": {"on_the_method": {"known_error": "We have no test on bands as narrow as its electrons' and holes', whose masses depend strongly on the functional, and whose real carriers often hop as small polarons."}}, "run_times": {"this_property": ["r²SCAN single point with band energies, 5 runs (42 atoms, 20 k-points): from 14 s (bands at 28 k-points) to 5.6 min (bands at 320 k-points) on 16 vCPUs, summing to 14 min.", "BoltzTraP2, band interpolation and Boltzmann transport (42 atoms, 18 bands, 322 irreducible k-points): 7 s on 4 vCPUs (AMD EPYC).", "Together these used 3.7 vCPU-hours."]}}